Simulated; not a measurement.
{"material": "TiPt₈ on ZnO(10-10)", "family": "contacts to zinc oxide and gallium oxide", "design": {"semiconductor": "ZnO", "face": "(10-10)", "contact": "TiPt8"}, "name": "TiPt₈ on ZnO(10-10)", "semiconductor": "ZnO", "semiconductor_face": "(10-10)", "contact": "TiPt8", "contact_structure": "relaxed from COD 1522696", "contact_space_group": "I4/mmm", "spin": "none, so any magnetic order is left out", "terminating_element": null, "segregated_element": null, "method": "Periodic cells of alternating semiconductor and contact, each with two interfaces and its own orientation of the contact, which takes the strain. The learned potential PET-MAD chose each cell's endings and arrangement. Our DFT code then relaxed all but the semiconductor's middle in r²SCAN (PAW, 480 eV). A barrier joins r²SCAN's Fermi level to the bulk's HSE06 band edges through the electrostatic potential in that middle, with spin–orbit coupling in the valence edge. It and the interface energy are means of the cell's two interfaces. The interface energy is against the bulk semiconductor and the strained contact, whose strain energy is the learned potential's, at the chemical potentials given, which are in the middle of any range that is left free, and against the pure element for any added atoms. That with no reservoir has each cell at the potentials that favour it least, of those that the two crystals allow. A relaxation has settled once its forces are under 0.12 eV/Å and the next step promises under 0.03 eV, or once they are under 0.35 eV/Å and two steps have gained under 0.03 eV.", "check_against_measurements": {"summary": "This method failed its comparison with measurements on such contacts. Against published electron barriers of 28 contacts on ZnO and β-Ga₂O₃, it was 0.57 eV off (root mean square), and 0.28 eV too low on average. The difference between two contacts was 0.75 eV off, which is worse than the 0.25 eV of predicting none, as it makes barriers vary with the metal far more than measured ones do. Compounds and interface energies are unchecked. That comparison came before the search was made to favour stoichiometric faces, and a rerun of most of its cases was still worse than predicting none. The calculated gaps of ZnO and β-Ga₂O₃ are only 2.50 and 4.19 eV, against a measured 3.35 (as quoted in Allen's thesis, University of Canterbury, 2008) and 4.88 (as quoted by Mock et al., Physical Review B 96, 245205, 2017), so hole barriers are probably too low. So these values are this method's, and aren't known to be a real contact's.", "properties": {}}, "notes": ["every interface is clean and at 0 K; the search lets the outer 3 to 4 Å of each crystal mix, which for a reactive metal can take up most or all of the contact, as that may be only 11 Å thick", "the search is short and can miss the lowest arrangement, and the barriers have no image lowering or band bending", "the k-mesh is shifted to leave out the zone's centre, so states at a band's very edge aren't sampled; a negative barrier means that the Fermi level lies in the band, and its size is rough", "VASP supplied the band edges' small steps from the k-mesh to the true extrema, and the spin–orbit shift", "in choosing the cells, any more or less O than a stoichiometric face has was priced at whichever end of the semiconductor's range of chemical potentials favours it least"], "caution": "Some of these results are doubtful; see the notes after them.", "electron_barrier_eV": -0.16, "hole_barrier_eV": 2.66, "hse06_band_gap_eV": 2.5, "interface_energy_J_per_m2": 0.65, "interface_energy_with_no_reservoir_J_per_m2": 2.2, "values_are": "means over the cells", "cells_without_a_result": 0, "barrier_standard_error_eV": 0.19, "barrier_standard_error_is": "from the 0.27 eV by which such a contact's cells usually scatter", "chemical_potentials_against_the_elements_eV": {"Zn": -1.64, "O": -1.64, "Ti": -2.2, "Pt": -0.28}, "cells": [{"contact_face": "(211)", "contact_strains_percent": [5.5, -4.7], "area_angstrom2": 50.8, "formula": "O51Pt40Ti10Zn51", "electron_barrier_eV": -0.05, "hole_barrier_eV": 2.55, "interface_energy_J_per_m2": 0.44, "rough_electron_barriers_at_the_semiconductors_upper_and_lower_faces_from_the_field_in_its_middle_eV": [-0.25, 0.16], "k_mesh": [4, 4, 1], "largest_force_eV_per_angstrom": 0.06, "relaxation_settled": true, "thickest_mixed_layer_angstrom": 1.6, "contact_atoms": 50, "contact_atoms_over_3.6_angstrom_from_the_semiconductors": 30, "structure_from_the_learned_potential": {"lattice_angstrom": [[3.239, 5.226, 0.0], [-6.478, 5.226, 0.0], [-1.847, 0.538, 39.737]], "species": ["Ti", "Pt", "Pt", "Pt", "Pt", "Pt", "Pt", "Pt", "Pt", "Ti", "Pt", "Ti", "Zn", "Zn", "O", "Zn", "O", "Ti", "O", "O", "O", "Zn", "Zn", "Zn", "O", "Zn", "Zn", "O", "O", "O", "Zn", "O", "O", "Zn", "O", "Zn", "Zn", "Zn", "O", "Zn", "O", "Zn", "O", "Zn", "O", "Zn", "O", "Zn", "O", "Zn", "O", "Zn", "O", "Zn", "O", "Zn", "O", "Zn", "O", "Zn", "O", "Zn", "O", "Zn", "O", "Zn", "O", "Zn", "O", "Zn", "O", "Zn", "O", "Zn", "O", "Zn", "O", "Zn", "O", "Zn", "O", "Zn", "O", "Zn", "O", "Zn", "Zn", "Zn", "O", "O", "O", "Zn", "O", "Zn", "O", "Zn", "O", "Zn", "Zn", "O", "O", "O", "Zn", "Zn", "O", "Zn", "Zn", "O", "O", "O", "Zn", "O", "Zn", "O", "Ti", "Ti", "Zn", "Ti", "Pt", "Pt", "Pt", "Pt", "Pt", "Pt", "Pt", "Pt", "Pt", "Ti", "Pt", "Pt", "Pt", "Pt", "Pt", "Pt", "Pt", "Ti", "Pt", "Pt", "Pt", "Pt", "Pt", "Pt", "Pt", "Pt", "Ti", "Pt", "Pt", "Pt", "Pt", "Pt", "Pt", "Pt"], "cartesian_positions_angstrom": [[-5.233, 6.732, -15.211], [-3.088, 5.054, -15.173], [-0.865, 3.212, -15.14], [-2.604, 7.585, -14.153], [-0.356, 5.696, -14.197], [1.594, 3.795, -14.064], [-3.07, 3.006, -13.33], [-0.97, 1.122, -13.3], [-5.019, 5.065, -13.165], [-0.647, 3.518, -12.539], [-2.405, 5.516, -12.425], [-4.472, 7.486, -12.096], [-1.624, 8.064, -11.592], [0.343, 6.255, -11.616], [0.486, 2.985, -11.188], [3.067, 5.26, -11.147], [-3.483, 8.458, -10.884], [-1.872, 5.212, -10.069], [-1.857, 3.417, -9.896], [-0.162, 5.807, -9.564], [-0.074, 0.632, -9.37], [-0.198, 2.507, -9.326], [-0.345, 7.946, -9.317], [-2.791, 7.897, -9.152], [-3.167, 5.942, -9.083], [0.05, 5.246, -7.564], [-3.228, 10.481, -7.557], [0.025, 3.268, -7.543], [-3.225, 8.501, -7.407], [-3.279, 3.19, -7.408], [-3.286, 5.159, -7.288], [1.617, 5.868, -6.592], [-1.575, 5.806, -6.542], [-4.873, 7.852, -6.544], [-4.903, 5.876, -6.508], [-1.592, 2.623, -6.557], [-1.635, 7.777, -6.453], [-1.608, 5.212, -4.643], [-1.616, 3.235, -4.692], [-4.87, 5.237, -4.642], [-1.619, 8.483, -4.644], [1.62, 5.247, -4.695], [1.617, 3.261, -4.684], [-3.239, 2.62, -3.74], [0.0, 5.866, -3.74], [-3.239, 7.846, -3.74], [-3.239, 5.866, -3.74], [0.0, 2.62, -3.74], [0.0, 0.64, -3.74], [0.0, 5.233, -1.87], [0.0, 3.253, -1.87], [-3.239, 5.233, -1.87], [-3.239, 3.253, -1.87], [0.0, 0.008, -1.87], [-3.239, 8.479, -1.87], [-1.619, 2.62, -0.935], [1.619, 5.866, -0.935], [-1.619, 7.846, -0.935], [-1.619, 5.866, -0.935], [1.619, 2.62, -0.935], [-4.858, 5.866, -0.935], [1.619, 5.233, 0.935], [1.619, 3.253, 0.935], [-1.619, 5.233, 0.935], [-1.619, 3.253, 0.935], [-4.858, 5.233, 0.935], [-1.619, 8.479, 0.935], [0.0, 2.62, 1.87], [0.0, 0.64, 1.87], [-3.239, 2.62, 1.87], [0.0, 5.866, 1.87], [-3.239, 7.846, 1.87], [-3.239, 5.866, 1.87], [0.0, 0.008, 3.74], [-3.239, 8.479, 3.74], [0.0, 5.233, 3.74], [0.0, 3.253, 3.74], [-3.239, 5.233, 3.74], [-3.239, 3.253, 3.74], [1.621, 2.618, 4.647], [-4.856, 5.865, 4.673], [-1.621, 2.623, 4.659], [1.622, 5.869, 4.676], [-1.621, 7.832, 4.644], [-1.622, 5.853, 4.69], [-4.842, 5.211, 6.515], [1.635, 5.229, 6.529], [-1.634, 5.223, 6.551], [1.637, 3.249, 6.529], [-1.639, 8.459, 6.526], [-1.634, 3.237, 6.558], [0.018, 2.606, 7.404], [0.01, 5.84, 7.458], [-0.034, 7.811, 7.425], [0.028, 0.63, 7.466], [-3.243, 7.81, 7.442], [-3.258, 5.834, 7.514], [-6.377, 5.22, 9.302], [-0.018, 5.219, 9.327], [0.045, 3.226, 9.309], [-3.232, 8.48, 9.337], [-3.372, 3.195, 9.338], [-3.238, 5.172, 9.388], [-1.651, 2.638, 10.009], [1.679, 5.876, 10.141], [-1.721, 7.626, 10.202], [-4.828, 7.858, 10.224], [-1.617, 5.736, 10.237], [-4.835, 5.873, 10.393], [-1.783, 3.162, 11.931], [1.85, 5.629, 12.008], [1.65, 3.205, 12.185], [-4.863, 5.656, 12.304], [-2.033, 7.778, 12.294], [-0.16, 7.973, 12.861], [-0.131, 3.277, 12.94], [-2.199, 5.784, 13.305], [-3.334, 8.61, 13.543], [0.252, 5.661, 13.848], [-0.061, 0.798, 14.123], [-4.19, 4.51, 14.47], [-1.886, 2.691, 14.891], [-3.591, 6.998, 15.34], [0.717, 3.401, 15.406], [-1.579, 5.172, 15.749], [-3.271, 9.471, 16.252], [-1.001, 7.687, 16.4], [1.083, 5.894, 16.538], [-1.722, 3.166, 17.502], [0.434, 1.435, 17.299], [-3.865, 4.962, 17.326], [1.109, 3.895, 18.219], [-3.194, 7.414, 18.23], [-0.99, 5.721, 18.309], [1.55, 6.371, 19.179], [-0.594, 8.151, 19.149], [-2.684, 9.875, 19.157], [-3.36, 5.362, 20.038], [-1.16, 3.634, 20.109], [1.022, 1.896, 20.098], [-0.56, 6.116, 20.96], [1.633, 4.371, 21.009], [-2.674, 7.89, 20.958], [-3.348, 3.37, 21.812], [-5.444, 5.1, 21.856], [-1.052, 1.598, 21.947], [1.52, 2.333, 22.797], [-2.785, 5.826, 22.756], [-0.599, 4.078, 22.818], [-2.184, 8.316, 23.643], [-0.015, 6.532, 23.674], [2.175, 4.854, 23.774]]}, "structure_relaxed_in_r2scan": {"lattice_angstrom": [[3.239, 5.226, 0.0], [-6.478, 5.226, 0.0], [-1.789, 0.488, 39.689]], "species": ["Ti", "Pt", "Pt", "Pt", "Pt", "Pt", "Pt", "Pt", "Pt", "Ti", "Pt", "Ti", "Zn", "Zn", "O", "Zn", "O", "Ti", "O", "O", "O", "Zn", "Zn", "Zn", "O", "Zn", "Zn", "O", "O", "O", "Zn", "O", "O", "Zn", "O", "Zn", "Zn", "Zn", "O", "Zn", "O", "Zn", "O", "Zn", "O", "Zn", "O", "Zn", "O", "Zn", "O", "Zn", "O", "Zn", "O", "Zn", "O", "Zn", "O", "Zn", "O", "Zn", "O", "Zn", "O", "Zn", "O", "Zn", "O", "Zn", "O", "Zn", "O", "Zn", "O", "Zn", "O", "Zn", "O", "Zn", "O", "Zn", "O", "Zn", "O", "Zn", "Zn", "Zn", "O", "O", "O", "Zn", "O", "Zn", "O", "Zn", "O", "Zn", "Zn", "O", "O", "O", "Zn", "Zn", "O", "Zn", "Zn", "O", "O", "O", "Zn", "O", "Zn", "O", "Ti", "Ti", "Zn", "Ti", "Pt", "Pt", "Pt", "Pt", "Pt", "Pt", "Pt", "Pt", "Pt", "Ti", "Pt", "Pt", "Pt", "Pt", "Pt", "Pt", "Pt", "Ti", "Pt", "Pt", "Pt", "Pt", "Pt", "Pt", "Pt", "Pt", "Ti", "Pt", "Pt", "Pt", "Pt", "Pt", "Pt", "Pt"], "cartesian_positions_angstrom": [[-5.249, 6.769, -15.206], [-3.123, 5.084, -15.154], [-0.883, 3.252, -15.143], [-2.597, 7.62, -14.132], [-0.343, 5.756, -14.199], [1.587, 3.823, -14.077], [-3.049, 3.043, -13.332], [-0.932, 1.123, -13.312], [-4.961, 5.132, -13.066], [-0.636, 3.526, -12.589], [-2.379, 5.526, -12.447], [-4.504, 7.554, -12.126], [-1.609, 8.113, -11.569], [0.339, 6.278, -11.663], [0.46, 3.036, -11.194], [3.08, 5.276, -11.136], [-3.52, 8.459, -10.871], [-1.851, 5.224, -10.074], [-1.859, 3.437, -9.863], [-0.149, 5.804, -9.545], [-0.081, 0.654, -9.361], [-0.183, 2.532, -9.342], [-0.345, 7.954, -9.317], [-2.771, 7.899, -9.162], [-3.176, 5.947, -9.107], [0.055, 5.254, -7.571], [-3.231, 10.472, -7.568], [0.033, 3.274, -7.538], [-3.232, 8.498, -7.4], [-3.275, 3.197, -7.396], [-3.291, 5.163, -7.319], [1.62, 5.873, -6.583], [-1.578, 5.808, -6.545], [-4.874, 7.845, -6.547], [-4.904, 5.872, -6.508], [-1.585, 2.629, -6.568], [-1.636, 7.782, -6.461], [-1.607, 5.212, -4.662], [-1.615, 3.235, -4.683], [-4.87, 5.233, -4.655], [-1.621, 8.482, -4.636], [1.62, 5.246, -4.706], [1.616, 3.261, -4.674], [-3.239, 2.62, -3.74], [0.0, 5.866, -3.74], [-3.239, 7.846, -3.74], [-3.239, 5.866, -3.74], [0.0, 2.62, -3.74], [0.0, 0.64, -3.74], [0.0, 5.233, -1.87], [0.0, 3.253, -1.87], [-3.239, 5.233, -1.87], [-3.239, 3.253, -1.87], [0.0, 0.008, -1.87], [-3.239, 8.479, -1.87], [-1.619, 2.62, -0.935], [1.619, 5.866, -0.935], [-1.619, 7.846, -0.935], [-1.619, 5.866, -0.935], [1.619, 2.62, -0.935], [-4.858, 5.866, -0.935], [1.619, 5.233, 0.935], [1.619, 3.253, 0.935], [-1.619, 5.233, 0.935], [-1.619, 3.253, 0.935], [-4.858, 5.233, 0.935], [-1.619, 8.479, 0.935], [0.0, 2.62, 1.87], [0.0, 0.64, 1.87], [-3.239, 2.62, 1.87], [0.0, 5.866, 1.87], [-3.239, 7.846, 1.87], [-3.239, 5.866, 1.87], [0.0, 0.008, 3.74], [-3.239, 8.479, 3.74], [0.0, 5.233, 3.74], [0.0, 3.253, 3.74], [-3.239, 5.233, 3.74], [-3.239, 3.253, 3.74], [1.622, 2.617, 4.654], [-4.857, 5.865, 4.667], [-1.621, 2.624, 4.672], [1.623, 5.87, 4.674], [-1.621, 7.828, 4.65], [-1.622, 5.85, 4.689], [-4.848, 5.208, 6.516], [1.638, 5.232, 6.538], [-1.631, 5.225, 6.565], [1.635, 3.252, 6.524], [-1.641, 8.457, 6.523], [-1.636, 3.238, 6.564], [0.021, 2.612, 7.422], [0.015, 5.842, 7.458], [-0.04, 7.812, 7.446], [0.03, 0.635, 7.469], [-3.246, 7.811, 7.456], [-3.266, 5.836, 7.5], [-6.383, 5.23, 9.323], [-0.005, 5.233, 9.355], [0.054, 3.237, 9.309], [-3.244, 8.49, 9.327], [-3.379, 3.201, 9.342], [-3.253, 5.177, 9.39], [-1.646, 2.653, 10.018], [1.687, 5.889, 10.171], [-1.739, 7.656, 10.243], [-4.826, 7.863, 10.254], [-1.629, 5.765, 10.19], [-4.836, 5.875, 10.412], [-1.771, 3.184, 11.915], [1.872, 5.654, 12.057], [1.655, 3.203, 12.184], [-4.868, 5.669, 12.346], [-2.019, 7.876, 12.273], [-0.144, 7.974, 12.834], [-0.118, 3.307, 12.957], [-2.213, 5.782, 13.326], [-3.339, 8.648, 13.571], [0.23, 5.678, 13.848], [-0.059, 0.836, 14.173], [-4.219, 4.51, 14.5], [-1.939, 2.743, 14.867], [-3.556, 7.01, 15.319], [0.706, 3.403, 15.383], [-1.583, 5.181, 15.781], [-3.283, 9.482, 16.259], [-1.016, 7.696, 16.404], [1.074, 5.905, 16.538], [-1.739, 3.17, 17.496], [0.414, 1.444, 17.287], [-3.894, 4.976, 17.317], [1.112, 3.901, 18.181], [-3.187, 7.406, 18.208], [-0.987, 5.733, 18.312], [1.569, 6.378, 19.167], [-0.588, 8.141, 19.159], [-2.694, 9.86, 19.144], [-3.352, 5.342, 20.011], [-1.134, 3.632, 20.106], [1.038, 1.88, 20.076], [-0.548, 6.12, 20.93], [1.657, 4.361, 20.976], [-2.665, 7.877, 20.939], [-3.329, 3.367, 21.796], [-5.429, 5.095, 21.83], [-1.038, 1.578, 21.937], [1.559, 2.31, 22.773], [-2.747, 5.806, 22.734], [-0.535, 4.056, 22.788], [-2.172, 8.304, 23.614], [0.017, 6.503, 23.639], [2.22, 4.864, 23.795]]}}, {"contact_face": "(110)", "contact_strains_percent": [4.8, -6.8], "area_angstrom2": 67.7, "formula": "O67Pt54Ti12Zn67", "electron_barrier_eV": -0.28, "hole_barrier_eV": 2.78, "interface_energy_J_per_m2": 0.86, "k_mesh": [4, 4, 1], "largest_force_eV_per_angstrom": 0.072, "relaxation_settled": true, "thickest_mixed_layer_angstrom": 0.4, "contact_atoms": 66, "contact_atoms_over_3.6_angstrom_from_the_semiconductors": 45, "structure_from_the_learned_potential": {"lattice_angstrom": [[-6.478, 0.0, 0.0], [-3.239, -10.451, 0.0], [-2.038, -3.173, 38.892]], "species": ["Pt", "Pt", "Pt", "Pt", "Pt", "Pt", "Pt", "Pt", "Pt", "Ti", "Pt", "Ti", "Pt", "Pt", "Pt", "Pt", "Pt", "Ti", "Ti", "O", "Ti", "Zn", "Zn", "Zn", "Zn", "O", "O", "O", "O", "O", "O", "O", "Zn", "Zn", "Zn", "Zn", "Zn", "Zn", "Zn", "O", "Zn", "O", "O", "O", "O", "O", "O", "O", "Zn", "Zn", "Zn", "Zn", "O", "O", "O", "Zn", "O", "Zn", "Zn", "Zn", "Zn", "O", "Zn", "O", "Zn", "O", "Zn", "O", "Zn", "O", "Zn", "O", "Zn", "O", "Zn", "O", "Zn", "O", "Zn", "O", "Zn", "O", "Zn", "O", "Zn", "O", "Zn", "O", "Zn", "O", "Zn", "O", "Zn", "O", "Zn", "O", "Zn", "O", "Zn", "O", "Zn", "O", "Zn", "O", "Zn", "O", "Zn", "O", "Zn", "O", "Zn", "O", "Zn", "O", "Zn", "O", "Zn", "O", "Zn", "O", "Zn", "O", "Zn", "O", "Zn", "Zn", "O", "O", "O", "O", "Zn", "Zn", "Zn", "O", "Zn", "Zn", "Zn", "O", "O", "O", "O", "O", "Zn", "O", "Zn", "Zn", "Zn", "O", "O", "Ti", "Zn", "O", "Zn", "O", "Zn", "Pt", "Ti", "Pt", "Pt", "Ti", "Pt", "Pt", "Pt", "Ti", "Pt", "Pt", "Pt", "Pt", "Pt", "Pt", "Pt", "Pt", "Pt", "Pt", "Pt", "Pt", "Pt", "Pt", "Pt", "Pt", "Pt", "Pt", "Ti", "Ti", "Ti", "Pt", "Pt", "Pt", "Pt", "Pt", "Pt", "Pt", "Pt", "Pt", "Pt", "Pt", "Pt", "Pt", "Pt", "Pt"], "cartesian_positions_angstrom": [[-5.675, -8.195, -16.609], [-1.234, -1.386, -16.531], [-3.778, -0.201, -16.574], [-5.067, -2.575, -16.516], [-3.076, -9.347, -16.52], [-6.556, -4.837, -16.496], [-4.134, -6.009, -16.479], [-8.148, -6.97, -16.413], [-2.562, -3.801, -16.245], [-7.526, -8.818, -14.892], [-5.108, -9.929, -14.669], [-3.155, -1.908, -14.645], [-5.649, -0.699, -14.556], [-7.026, -3.074, -14.402], [-4.508, -4.34, -14.355], [-6.418, -6.534, -14.224], [-3.26, -7.514, -14.179], [-2.094, -5.092, -13.803], [-3.199, -9.644, -12.817], [-3.187, -1.668, -12.645], [-6.261, -10.309, -12.536], [-5.197, -2.534, -12.518], [-4.841, -6.91, -12.357], [-7.846, -7.379, -12.31], [-1.506, -2.757, -12.112], [-2.121, -4.716, -12.033], [-7.935, -9.577, -11.902], [-4.658, -9.943, -11.668], [-4.948, -2.077, -10.461], [-4.824, -7.183, -10.393], [-8.052, -7.21, -10.352], [-1.617, -2.145, -10.247], [-1.69, -5.256, -10.213], [-4.851, -0.142, -10.098], [-4.885, -5.321, -9.961], [-1.553, -0.229, -9.852], [-3.196, -7.883, -9.43], [-6.451, -7.902, -9.422], [-3.335, -2.651, -9.412], [-6.535, -4.647, -9.329], [-6.447, -2.684, -9.32], [-3.28, -4.612, -9.273], [-6.466, -9.885, -9.27], [-3.165, -9.854, -9.214], [-6.461, -7.254, -7.553], [-3.233, -7.244, -7.552], [-3.265, -2.017, -7.539], [-6.476, -2.013, -7.489], [-6.507, -5.285, -7.407], [-3.243, -5.275, -7.386], [-3.244, -0.043, -7.359], [-6.448, -0.038, -7.324], [-4.881, -4.627, -6.54], [-1.629, -4.609, -6.528], [-4.854, -9.836, -6.516], [-8.088, -7.842, -6.561], [-8.076, -9.817, -6.488], [-4.846, -7.855, -6.558], [-1.643, -2.628, -6.555], [-4.857, -2.648, -6.53], [-1.619, -5.23, -4.632], [-8.096, -7.208, -4.706], [-4.86, -5.234, -4.638], [-4.857, -7.213, -4.706], [-8.095, -10.46, -4.614], [-4.858, -1.987, -4.692], [-4.859, -10.46, -4.626], [-1.622, -1.987, -4.702], [-3.239, -7.831, -3.74], [-3.239, -9.811, -3.74], [-6.478, -7.831, -3.74], [-6.478, -9.811, -3.74], [-6.478, -2.605, -3.74], [-6.478, -4.585, -3.74], [-3.239, -2.605, -3.74], [-3.239, -4.585, -3.74], [-6.478, -5.218, -1.87], [-6.478, -7.198, -1.87], [-3.239, -5.218, -1.87], [-3.239, -7.198, -1.87], [-6.478, -10.444, -1.87], [-3.239, -1.973, -1.87], [-3.239, -10.444, -1.87], [-6.478, -1.973, -1.87], [-8.097, -7.831, -0.935], [-8.097, -9.811, -0.935], [-4.858, -7.831, -0.935], [-4.858, -9.811, -0.935], [-4.858, -2.605, -0.935], [-4.858, -4.585, -0.935], [-1.619, -2.605, -0.935], [-1.619, -4.585, -0.935], [-4.858, -5.218, 0.935], [-4.858, -7.198, 0.935], [-1.619, -5.218, 0.935], [-8.097, -7.198, 0.935], [-4.858, -10.444, 0.935], [-1.619, -1.973, 0.935], [-8.097, -10.444, 0.935], [-4.858, -1.973, 0.935], [-6.478, -7.831, 1.87], [-6.478, -9.811, 1.87], [-3.239, -7.831, 1.87], [-3.239, -9.811, 1.87], [-3.239, -2.605, 1.87], [-3.239, -4.585, 1.87], [-6.478, -2.605, 1.87], [-6.478, -4.585, 1.87], [-3.239, -5.218, 3.74], [-3.239, -7.198, 3.74], [-6.478, -5.218, 3.74], [-6.478, -7.198, 3.74], [-3.239, -10.444, 3.74], [-6.478, -1.973, 3.74], [-6.478, -10.444, 3.74], [-3.239, -1.973, 3.74], [-4.858, -7.885, 4.612], [-4.856, -9.861, 4.769], [-8.099, -7.889, 4.6], [-8.093, -9.863, 4.757], [-1.63, -2.593, 4.609], [-1.621, -4.565, 4.661], [-4.848, -2.611, 4.604], [-4.856, -4.582, 4.67], [-1.66, -5.301, 6.472], [-4.813, -5.306, 6.497], [-8.141, -7.259, 6.464], [-4.87, -7.267, 6.488], [-4.84, -1.951, 6.504], [-1.635, -1.924, 6.518], [-8.062, -10.418, 6.67], [-4.856, -10.392, 6.701], [-6.485, -2.713, 7.031], [-6.473, -4.588, 7.32], [-3.219, -2.666, 7.345], [-6.514, -7.878, 7.354], [-3.255, -7.919, 7.392], [-3.233, -4.613, 7.442], [-6.471, -9.818, 7.721], [-3.199, -9.893, 7.727], [-6.665, -7.063, 9.11], [-3.384, -1.852, 9.136], [-6.641, -5.131, 9.193], [-3.319, -7.142, 9.171], [-3.102, -5.227, 9.369], [-9.483, -10.096, 9.718], [-6.625, -10.137, 9.748], [-1.612, -4.161, 9.954], [-4.921, -4.554, 10.059], [-4.74, -2.669, 10.071], [-5.032, -7.358, 10.13], [-6.342, -1.73, 10.194], [-8.185, -7.692, 10.283], [-4.766, -9.354, 10.501], [-1.896, -2.327, 10.491], [-8.118, -9.693, 11.905], [-5.018, -5.01, 12.096], [-7.49, -4.241, 12.172], [-2.835, -6.378, 12.217], [-4.169, -8.672, 12.268], [-6.562, -7.138, 12.25], [-2.238, -0.535, 12.243], [-3.87, -2.674, 12.302], [-6.292, -1.559, 12.312], [-5.783, -3.375, 14.118], [-4.694, -6.808, 14.152], [-3.632, -10.31, 14.151], [-6.108, -9.114, 14.18], [-8.644, -8.052, 14.24], [-3.297, -4.519, 14.248], [-4.414, -0.932, 14.249], [-1.786, -2.233, 14.235], [-7.242, -5.65, 14.39], [-2.362, -0.445, 16.261], [-6.687, -7.408, 16.318], [-1.316, -3.9, 16.335], [-3.833, -2.757, 16.285], [-8.139, -9.723, 16.312], [-2.763, -6.241, 16.296], [-6.327, -1.616, 16.358], [-4.182, -8.562, 16.333], [-5.274, -5.064, 16.38], [-5.799, -3.344, 18.362], [-3.625, -10.301, 18.273], [-4.72, -6.827, 18.278], [-1.765, -2.14, 18.32], [-6.061, -9.145, 18.277], [-7.146, -5.642, 18.336], [-4.439, -1.046, 18.297], [-8.767, -7.988, 18.282], [-3.356, -4.529, 18.322], [-6.369, -1.544, 20.25], [-4.173, -8.545, 20.232], [-5.213, -5.158, 20.282], [-1.283, -3.925, 20.33], [-2.399, -0.403, 20.314], [-6.664, -7.45, 20.303], [-3.837, -2.768, 20.3], [-8.154, -9.686, 20.261], [-2.699, -6.27, 20.334]]}, "structure_relaxed_in_r2scan": {"lattice_angstrom": [[-6.478, 0.0, 0.0], [-3.239, -10.451, 0.0], [-2.043, -3.189, 38.861]], "species": ["Pt", "Pt", "Pt", "Pt", "Pt", "Pt", "Pt", "Pt", "Pt", "Ti", "Pt", "Ti", "Pt", "Pt", "Pt", "Pt", "Pt", "Ti", "Ti", "O", "Ti", "Zn", "Zn", "Zn", "Zn", "O", "O", "O", "O", "O", "O", "O", "Zn", "Zn", "Zn", "Zn", "Zn", "Zn", "Zn", "O", "Zn", "O", "O", "O", "O", "O", "O", "O", "Zn", "Zn", "Zn", "Zn", "O", "O", "O", "Zn", "O", "Zn", "Zn", "Zn", "Zn", "O", "Zn", "O", "Zn", "O", "Zn", "O", "Zn", "O", "Zn", "O", "Zn", "O", "Zn", "O", "Zn", "O", "Zn", "O", "Zn", "O", "Zn", "O", "Zn", "O", "Zn", "O", "Zn", "O", "Zn", "O", "Zn", "O", "Zn", "O", "Zn", "O", "Zn", "O", "Zn", "O", "Zn", "O", "Zn", "O", "Zn", "O", "Zn", "O", "Zn", "O", "Zn", "O", "Zn", "O", "Zn", "O", "Zn", "O", "Zn", "O", "Zn", "O", "Zn", "Zn", "O", "O", "O", "O", "Zn", "Zn", "Zn", "O", "Zn", "Zn", "Zn", "O", "O", "O", "O", "O", "Zn", "O", "Zn", "Zn", "Zn", "O", "O", "Ti", "Zn", "O", "Zn", "O", "Zn", "Pt", "Ti", "Pt", "Pt", "Ti", "Pt", "Pt", "Pt", "Ti", "Pt", "Pt", "Pt", "Pt", "Pt", "Pt", "Pt", "Pt", "Pt", "Pt", "Pt", "Pt", "Pt", "Pt", "Pt", "Pt", "Pt", "Pt", "Ti", "Ti", "Ti", "Pt", "Pt", "Pt", "Pt", "Pt", "Pt", "Pt", "Pt", "Pt", "Pt", "Pt", "Pt", "Pt", "Pt", "Pt"], "cartesian_positions_angstrom": [[-5.633, -8.204, -16.601], [-1.241, -1.383, -16.541], [-3.763, -0.18, -16.54], [-5.086, -2.536, -16.526], [-3.046, -9.354, -16.537], [-6.559, -4.811, -16.501], [-4.124, -6.004, -16.482], [-8.12, -6.971, -16.386], [-2.568, -3.785, -16.217], [-7.48, -8.778, -14.879], [-5.059, -9.946, -14.662], [-3.158, -1.904, -14.674], [-5.624, -0.668, -14.544], [-6.993, -3.06, -14.406], [-4.525, -4.309, -14.386], [-6.39, -6.464, -14.238], [-3.302, -7.525, -14.191], [-2.114, -5.104, -13.84], [-3.206, -9.629, -12.807], [-3.169, -1.684, -12.664], [-6.292, -10.325, -12.56], [-5.204, -2.51, -12.574], [-4.902, -7.006, -12.359], [-7.857, -7.362, -12.342], [-1.489, -2.773, -12.146], [-2.13, -4.734, -12.06], [-7.949, -9.582, -11.874], [-4.701, -9.915, -11.678], [-4.941, -2.068, -10.462], [-4.83, -7.192, -10.374], [-8.06, -7.205, -10.355], [-1.613, -2.143, -10.269], [-1.689, -5.25, -10.245], [-4.853, -0.134, -10.109], [-4.888, -5.316, -9.997], [-1.551, -0.223, -9.881], [-3.197, -7.876, -9.432], [-6.464, -7.903, -9.43], [-3.33, -2.647, -9.435], [-6.535, -4.644, -9.338], [-6.443, -2.676, -9.339], [-3.284, -4.609, -9.282], [-6.465, -9.884, -9.268], [-3.171, -9.848, -9.215], [-6.465, -7.251, -7.549], [-3.233, -7.24, -7.543], [-3.264, -2.014, -7.54], [-6.476, -2.01, -7.49], [-6.51, -5.281, -7.429], [-3.243, -5.269, -7.407], [-3.245, -0.039, -7.377], [-6.448, -0.033, -7.34], [-4.883, -4.625, -6.542], [-1.629, -4.608, -6.53], [-4.855, -9.834, -6.514], [-8.089, -7.841, -6.565], [-8.076, -9.816, -6.484], [-4.85, -7.853, -6.565], [-1.643, -2.627, -6.565], [-4.856, -2.647, -6.54], [-1.619, -5.228, -4.646], [-8.096, -7.206, -4.697], [-4.86, -5.234, -4.651], [-4.857, -7.213, -4.699], [-8.095, -10.462, -4.624], [-4.858, -1.988, -4.688], [-4.859, -10.459, -4.638], [-1.622, -1.988, -4.698], [-3.239, -7.831, -3.74], [-3.239, -9.811, -3.74], [-6.478, -7.831, -3.74], [-6.478, -9.811, -3.74], [-6.478, -2.605, -3.74], [-6.478, -4.585, -3.74], [-3.239, -2.605, -3.74], [-3.239, -4.585, -3.74], [-6.478, -5.218, -1.87], [-6.478, -7.198, -1.87], [-3.239, -5.218, -1.87], [-3.239, -7.198, -1.87], [-6.478, -10.444, -1.87], [-3.239, -1.973, -1.87], [-3.239, -10.444, -1.87], [-6.478, -1.973, -1.87], [-8.097, -7.831, -0.935], [-8.097, -9.811, -0.935], [-4.858, -7.831, -0.935], [-4.858, -9.811, -0.935], [-4.858, -2.605, -0.935], [-4.858, -4.585, -0.935], [-1.619, -2.605, -0.935], [-1.619, -4.585, -0.935], [-4.858, -5.218, 0.935], [-4.858, -7.198, 0.935], [-1.619, -5.218, 0.935], [-8.097, -7.198, 0.935], [-4.858, -10.444, 0.935], [-1.619, -1.973, 0.935], [-8.097, -10.444, 0.935], [-4.858, -1.973, 0.935], [-6.478, -7.831, 1.87], [-6.478, -9.811, 1.87], [-3.239, -7.831, 1.87], [-3.239, -9.811, 1.87], [-3.239, -2.605, 1.87], [-3.239, -4.585, 1.87], [-6.478, -2.605, 1.87], [-6.478, -4.585, 1.87], [-3.239, -5.218, 3.74], [-3.239, -7.198, 3.74], [-6.478, -5.218, 3.74], [-6.478, -7.198, 3.74], [-3.239, -10.444, 3.74], [-6.478, -1.973, 3.74], [-6.478, -10.444, 3.74], [-3.239, -1.973, 3.74], [-4.858, -7.885, 4.622], [-4.855, -9.861, 4.765], [-8.099, -7.887, 4.612], [-8.092, -9.861, 4.751], [-1.63, -2.593, 4.629], [-1.622, -4.567, 4.654], [-4.848, -2.61, 4.624], [-4.855, -4.582, 4.659], [-1.658, -5.298, 6.487], [-4.81, -5.308, 6.502], [-8.136, -7.257, 6.46], [-4.863, -7.27, 6.482], [-4.842, -1.947, 6.507], [-1.628, -1.923, 6.522], [-8.052, -10.418, 6.683], [-4.846, -10.391, 6.718], [-6.48, -2.705, 7.084], [-6.466, -4.586, 7.305], [-3.215, -2.66, 7.372], [-6.506, -7.869, 7.375], [-3.249, -7.912, 7.417], [-3.237, -4.602, 7.428], [-6.461, -9.812, 7.722], [-3.188, -9.895, 7.733], [-6.657, -7.046, 9.109], [-3.404, -1.851, 9.151], [-6.627, -5.122, 9.197], [-3.313, -7.109, 9.162], [-3.104, -5.207, 9.382], [-9.462, -10.082, 9.747], [-6.59, -10.116, 9.77], [-1.602, -4.132, 9.906], [-4.917, -4.525, 10.064], [-4.735, -2.655, 10.13], [-5.027, -7.303, 10.178], [-6.342, -1.715, 10.206], [-8.2, -7.633, 10.311], [-4.711, -9.296, 10.467], [-1.884, -2.312, 10.513], [-8.075, -9.708, 11.87], [-5.05, -5.026, 12.157], [-7.487, -4.164, 12.164], [-2.815, -6.35, 12.24], [-4.164, -8.666, 12.261], [-6.582, -7.202, 12.263], [-2.305, -0.525, 12.247], [-3.824, -2.701, 12.337], [-6.315, -1.58, 12.35], [-5.792, -3.356, 14.12], [-4.693, -6.836, 14.12], [-3.638, -10.304, 14.106], [-6.121, -9.136, 14.208], [-8.644, -8.057, 14.235], [-3.309, -4.525, 14.277], [-4.426, -0.942, 14.259], [-1.801, -2.222, 14.28], [-7.25, -5.663, 14.378], [-2.379, -0.444, 16.285], [-6.683, -7.416, 16.315], [-1.297, -3.915, 16.333], [-3.851, -2.75, 16.304], [-8.164, -9.724, 16.314], [-2.773, -6.263, 16.303], [-6.349, -1.602, 16.351], [-4.192, -8.581, 16.317], [-5.26, -5.085, 16.352], [-5.8, -3.349, 18.325], [-3.649, -10.299, 18.288], [-4.726, -6.838, 18.281], [-1.767, -2.155, 18.308], [-6.076, -9.142, 18.273], [-7.15, -5.638, 18.3], [-4.463, -1.045, 18.294], [-8.788, -8.009, 18.286], [-3.367, -4.54, 18.297], [-6.361, -1.568, 20.245], [-4.202, -8.548, 20.254], [-5.228, -5.149, 20.254], [-1.283, -3.938, 20.299], [-2.384, -0.421, 20.279], [-6.683, -7.436, 20.261], [-3.836, -2.776, 20.277], [-8.161, -9.7, 20.254], [-2.724, -6.271, 20.297]]}}], "notes_on_the_results": {"notes": ["at electron barriers under 0.37 eV the Fermi level is inside r²SCAN's own conduction band, whose electrons may hold the barrier up", "in 1 of its 2 cells the two crystals have mixed, so the interface isn't abrupt: the barrier there is that of the mixed layer found, and not of the contact's own crystal and face, and the interface energy includes the heat of that reaction, as far as this thin cell and short search let it go", "the search could add or remove atoms at the chemical potentials given, as if from a reservoir, and the interface energy includes what that gained; had the two crystals been their only source, with pure elements left over, the same cells would give 2.20 J/m², or less if those elements reacted in turn"]}, "run_times": ["structure search with the learned potential PET-MAD, 2 runs (152 to 200 atoms): 574 to 864 s each on 16 vCPUs (AMD EPYC, Intel Xeon).", "r²SCAN relaxation in our DFT code, 2 runs (152 to 200 atoms): 242 to 257 s each on 16 vCPUs (Intel Xeon).", "r²SCAN single point in our DFT code (152 atoms): 1,786 s on 16 vCPUs (Intel Xeon).", "r²SCAN single point in our DFT code (200 atoms): 222 s on 60 vCPUs (Intel Xeon)."]}